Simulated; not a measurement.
{"material": "amorphous Y₀.₉B₀.₁O₁.₅ on 4H-SiC", "family": "amorphous insulators on GaN and silicon carbide", "design": {"channel": "4H-SiC", "host": "Y", "guest": "B", "share": 0.1, "nitrogen": 0}, "what": "one periodic stack of partly crystallised Y₀.₉B₀.₁O₁.₅ and 4H-SiC(0001), with two interfaces", "formula": "Y34B4C120H24O69Si120", "method": "Quenched from the melt with the learned potential PET-MAD, and partly relaxed in r²SCAN with the channel's inner planes held. The barriers use this stack's line-up, HSE06 edges for the channel, and dielectric-dependent PBE0 edges for the vibrating glass. The channel is two mirrored halves, whose backs are capped with hydrogen and face each other across a gap.", "check_against_measurements": {"summary": "Barriers for holes were compared with 18 photoemission values from three groups, mostly of simple oxides on GaN. A change of insulator within one group's values was 0.63 eV off, against 1.03 eV for predicting no change, but among the metal oxides alone it was hardly better than predicting no change. Barriers for electrons failed the same check (1.6 eV off, no better than no change), and oxynitrides, the interface's own dipole and the other properties are unchecked.", "properties": {"barrier for holes": {"bar": "missed, with an error in a change of 0.63 eV, where 0.5 was allowed and predicting no change gives 1.03", "least_change_taken_as_resolved": "0.65 eV"}}, "failed": {"barrier for electrons": "an error in a change of 1.63 eV, against a bar of 0.50 and 1.60 for predicting no change"}}, "known_limit": "Against 12 measured cases on GaN and SiC, ten of this method's conduction edges were within about 0.8 eV, as often high as low. MgO's was about 3 eV too low, and that of an oxide of Al and Ti 1.5 eV too high. So a change in the barrier for electrons between insulators was no better than predicting none.", "caveats": ["By our own rule, a cell is partly crystallised if its cations' strongest Bragg peak is over half a perfect crystal's. Glassy ones have 0.15 to 0.4 of it, and some lie between.", "The hybrid's gaps of these glasses can miss those of real films by about 2 eV either way. Silica's is 9.9 eV against a measured 8.9 (Afanas'ev and Stesmans, 2000), and MgO's barriers on GaN are 2.3 eV for holes and 0.1 for electrons, against a measured 1.2 and 2.8 (Supardan and colleagues, 2019)."], "quench_ps": 13.8, "partly_crystallised": true, "strongest_bragg_peak_of_the_cations": 0.521, "barriers_ev": {"electrons": -0.267, "holes": 3.078}, "r2scan_gap_at_one_k_point_ev": 2.108, "largest_force_left_ev_angstrom": 0.101, "structure_from_learned_potential": {"lattice_angstrom": [[9.228, 5.328, 0.0], [-9.228, 5.328, 0.0], [0.0, 0.0, 45.319]], "sites_fractional": [["Si", 0.0015, 0.5028, 0.607], ["Si", 0.1691, 0.8355, 0.6057], ["Si", 0.0001, 0.0005, 0.6034], ["Si", 0.17, 0.3405, 0.6048], ["Si", 0.3421, 0.6707, 0.6054], ["Si", 0.3328, 0.1681, 0.6057], ["Si", 0.4995, 0.5022, 0.6047], ["Si", 0.677, 0.8371, 0.6032], ["Si", 0.5021, 0.9999, 0.6049], ["Si", 0.6687, 0.3315, 0.606], ["Si", 0.8309, 0.6639, 0.6045], ["Si", 0.835, 0.1661, 0.6044], ["C", 0.1702, 0.6682, 0.5923], ["C", 0.3348, 0.0018, 0.5914], ["C", 0.1672, 0.1692, 0.5916], ["C", 0.3355, 0.5031, 0.59], ["C", 0.5074, 0.8361, 0.5911], ["C", 0.5016, 0.3336, 0.5918], ["C", 0.6676, 0.6672, 0.5903], ["C", 0.8373, 0.0025, 0.5893], ["C", 0.6678, 0.1668, 0.591], ["C", 0.8345, 0.4988, 0.5915], ["C", 0.0006, 0.8327, 0.5911], ["C", 0.0009, 0.3367, 0.5916], ["Si", 0.1669, 0.6665, 0.55], ["Si", 0.3335, 0.0004, 0.5496], ["Si", 0.1668, 0.1672, 0.5494], ["Si", 0.3335, 0.5006, 0.549], ["Si", 0.5012, 0.8336, 0.5492], ["Si", 0.5003, 0.3331, 0.5497], ["Si", 0.6665, 0.6666, 0.5489], ["Si", 0.8338, 0.0005, 0.5484], ["Si", 0.6666, 0.1669, 0.5494], ["Si", 0.8336, 0.4994, 0.5496], ["Si", 0.0002, 0.833, 0.5493], ["Si", 0.0001, 0.3345, 0.5497], ["C", 0.1667, 0.5, 0.5354], ["C", 0.3333, 0.8333, 0.5354], ["C", 0.1667, 1.0, 0.5354], ["C", 0.3333, 0.3333, 0.5354], ["C", 0.5, 0.6667, 0.5354], ["C", 0.5, 0.1667, 0.5354], ["C", 0.6667, 0.5, 0.5354], ["C", 0.8333, 0.8333, 0.5354], ["C", 0.6667, 1.0, 0.5354], ["C", 0.8333, 0.3333, 0.5354], ["C", 0.0, 0.6667, 0.5354], ["C", 0.0, 0.1667, 0.5354], ["Si", 0.1667, 0.5, 0.4936], ["Si", 0.3333, 0.8333, 0.4936], ["Si", 0.1667, 1.0, 0.4936], ["Si", 0.3333, 0.3333, 0.4936], ["Si", 0.5, 0.6667, 0.4936], ["Si", 0.5, 0.1667, 0.4936], ["Si", 0.6667, 0.5, 0.4936], ["Si", 0.8333, 0.8333, 0.4936], ["Si", 0.6667, 1.0, 0.4936], ["Si", 0.8333, 0.3333, 0.4936], ["Si", 0.0, 0.6667, 0.4936], ["Si", 0.0, 0.1667, 0.4936], ["C", 0.1667, 0.6667, 0.4797], ["C", 0.3333, 0.0, 0.4797], ["C", 0.1667, 0.1667, 0.4797], ["C", 0.3333, 0.5, 0.4797], ["C", 0.5, 0.8333, 0.4797], ["C", 0.5, 0.3333, 0.4797], ["C", 0.6667, 0.6667, 0.4797], ["C", 0.8333, 0.0, 0.4797], ["C", 0.6667, 0.1667, 0.4797], ["C", 0.8333, 0.5, 0.4797], ["C", 0.0, 0.8333, 0.4797], ["C", 0.0, 0.3333, 0.4797], ["Si", 0.1667, 0.6667, 0.438], ["Si", 0.3333, 0.0, 0.438], ["Si", 0.1667, 0.1667, 0.438], ["Si", 0.3333, 0.5, 0.438], ["Si", 0.5, 0.8333, 0.438], ["Si", 0.5, 0.3333, 0.438], ["Si", 0.6667, 0.6667, 0.438], ["Si", 0.8333, 0.0, 0.438], ["Si", 0.6667, 0.1667, 0.438], ["Si", 0.8333, 0.5, 0.438], ["Si", 0.0, 0.8333, 0.438], ["Si", 0.0, 0.3333, 0.438], ["C", 1.0, 0.5, 0.4243], ["C", 0.1667, 0.8333, 0.4243], ["C", 0.0, 0.0, 0.4243], ["C", 0.1667, 0.3333, 0.4243], ["C", 0.3333, 0.6667, 0.4243], ["C", 0.3333, 0.1667, 0.4243], ["C", 0.5, 0.5, 0.4243], ["C", 0.6667, 0.8333, 0.4243], ["C", 0.5, 1.0, 0.4243], ["C", 0.6667, 0.3333, 0.4243], ["C", 0.8333, 0.6667, 0.4243], ["C", 0.8333, 0.1667, 0.4243], ["Si", 1.0, 0.5, 0.3825], ["Si", 0.1667, 0.8333, 0.3825], ["Si", 0.0, 0.0, 0.3825], ["Si", 0.1667, 0.3333, 0.3825], ["Si", 0.3333, 0.6667, 0.3825], ["Si", 0.3333, 0.1667, 0.3825], ["Si", 0.5, 0.5, 0.3825], ["Si", 0.6667, 0.8333, 0.3825], ["Si", 0.5, 1.0, 0.3825], ["Si", 0.6667, 0.3333, 0.3825], ["Si", 0.8333, 0.6667, 0.3825], ["Si", 0.8333, 0.1667, 0.3825], ["C", 0.1667, 0.6667, 0.3685], ["C", 0.3333, 0.0, 0.3685], ["C", 0.1667, 0.1667, 0.3685], ["C", 0.3333, 0.5, 0.3685], ["C", 0.5, 0.8333, 0.3685], ["C", 0.5, 0.3333, 0.3685], ["C", 0.6667, 0.6667, 0.3685], ["C", 0.8333, 0.0, 0.3685], ["C", 0.6667, 0.1667, 0.3685], ["C", 0.8333, 0.5, 0.3685], ["C", 0.0, 0.8333, 0.3685], ["C", 0.0, 0.3333, 0.3685], ["H", 0.1667, 0.6667, 0.3449], ["H", 0.3333, 0.0, 0.3449], ["H", 0.1667, 0.1667, 0.3449], ["H", 0.3333, 0.5, 0.3449], ["H", 0.5, 0.8333, 0.3449], ["H", 0.5, 0.3333, 0.3449], ["H", 0.6667, 0.6667, 0.3449], ["H", 0.8333, 0.0, 0.3449], ["H", 0.6667, 0.1667, 0.3449], ["H", 0.8333, 0.5, 0.3449], ["H", 0.0, 0.8333, 0.3449], ["H", 0.0, 0.3333, 0.3449], ["Si", 0.9966, 0.501, 0.9988], ["Si", 0.1723, 0.8353, 0.9987], ["Si", 0.0021, 0.0023, 0.0005], ["Si", 0.1665, 0.337, 0.0007], ["Si", 0.3335, 0.6693, 0.9997], ["Si", 0.3327, 0.1689, 0.9991], ["Si", 0.5036, 0.5066, 1.0], ["Si", 0.6648, 0.8383, 0.9991], ["Si", 0.505, 0.0104, 0.0005], ["Si", 0.6662, 0.3433, 0.9997], ["Si", 0.8375, 0.6754, 0.9987], ["Si", 0.8341, 0.1697, 0.0015], ["C", 0.1661, 0.6667, 0.0132], ["C", 0.335, 0.0037, 0.0134], ["C", 0.167, 0.1701, 0.0139], ["C", 0.335, 0.5037, 0.0136], ["C", 0.4993, 0.838, 0.0134], ["C", 0.4982, 0.3371, 0.0138], ["C", 0.6694, 0.673, 0.0132], ["C", 0.8333, 0.0014, 0.0138], ["C", 0.6699, 0.1755, 0.0143], ["C", 0.8344, 0.507, 0.0132], ["C", 0.005, 0.8369, 0.0135], ["C", 0.0003, 0.3369, 0.0141], ["Si", 0.1664, 0.6666, 0.0551], ["Si", 0.3333, 0.0005, 0.0552], ["Si", 0.1669, 0.1672, 0.0555], ["Si", 0.3337, 0.5006, 0.0554], ["Si", 0.4997, 0.834, 0.0553], ["Si", 0.4995, 0.3338, 0.0553], ["Si", 0.6674, 0.6678, 0.0552], ["Si", 0.8331, 0.9997, 0.0555], ["Si", 0.6671, 0.1684, 0.0557], ["Si", 0.8337, 0.5015, 0.0551], ["Si", 0.001, 0.8336, 0.0552], ["Si", 0.0001, 0.3342, 0.0556], ["C", 0.1667, 0.5, 0.0693], ["C", 0.3333, 0.8333, 0.0693], ["C", 0.1667, 1.0, 0.0693], ["C", 0.3333, 0.3333, 0.0693], ["C", 0.5, 0.6667, 0.0693], ["C", 0.5, 0.1667, 0.0693], ["C", 0.6667, 0.5, 0.0693], ["C", 0.8333, 0.8333, 0.0693], ["C", 0.6667, 1.0, 0.0693], ["C", 0.8333, 0.3333, 0.0693], ["C", 0.0, 0.6667, 0.0693], ["C", 0.0, 0.1667, 0.0693], ["Si", 0.1667, 0.5, 0.1111], ["Si", 0.3333, 0.8333, 0.1111], ["Si", 0.1667, 1.0, 0.1111], ["Si", 0.3333, 0.3333, 0.1111], ["Si", 0.5, 0.6667, 0.1111], ["Si", 0.5, 0.1667, 0.1111], ["Si", 0.6667, 0.5, 0.1111], ["Si", 0.8333, 0.8333, 0.1111], ["Si", 0.6667, 1.0, 0.1111], ["Si", 0.8333, 0.3333, 0.1111], ["Si", 0.0, 0.6667, 0.1111], ["Si", 0.0, 0.1667, 0.1111], ["C", 0.1667, 0.6667, 0.125], ["C", 0.3333, 0.0, 0.125], ["C", 0.1667, 0.1667, 0.125], ["C", 0.3333, 0.5, 0.125], ["C", 0.5, 0.8333, 0.125], ["C", 0.5, 0.3333, 0.125], ["C", 0.6667, 0.6667, 0.125], ["C", 0.8333, 0.0, 0.125], ["C", 0.6667, 0.1667, 0.125], ["C", 0.8333, 0.5, 0.125], ["C", 0.0, 0.8333, 0.125], ["C", 0.0, 0.3333, 0.125], ["Si", 0.1667, 0.6667, 0.1667], ["Si", 0.3333, 0.0, 0.1667], ["Si", 0.1667, 0.1667, 0.1667], ["Si", 0.3333, 0.5, 0.1667], ["Si", 0.5, 0.8333, 0.1667], ["Si", 0.5, 0.3333, 0.1667], ["Si", 0.6667, 0.6667, 0.1667], ["Si", 0.8333, 0.0, 0.1667], ["Si", 0.6667, 0.1667, 0.1667], ["Si", 0.8333, 0.5, 0.1667], ["Si", 0.0, 0.8333, 0.1667], ["Si", 0.0, 0.3333, 0.1667], ["C", 1.0, 0.5, 0.1804], ["C", 0.1667, 0.8333, 0.1804], ["C", 0.0, 0.0, 0.1804], ["C", 0.1667, 0.3333, 0.1804], ["C", 0.3333, 0.6667, 0.1804], ["C", 0.3333, 0.1667, 0.1804], ["C", 0.5, 0.5, 0.1804], ["C", 0.6667, 0.8333, 0.1804], ["C", 0.5, 1.0, 0.1804], ["C", 0.6667, 0.3333, 0.1804], ["C", 0.8333, 0.6667, 0.1804], ["C", 0.8333, 0.1667, 0.1804], ["Si", 1.0, 0.5, 0.2222], ["Si", 0.1667, 0.8333, 0.2222], ["Si", 0.0, 0.0, 0.2222], ["Si", 0.1667, 0.3333, 0.2222], ["Si", 0.3333, 0.6667, 0.2222], ["Si", 0.3333, 0.1667, 0.2222], ["Si", 0.5, 0.5, 0.2222], ["Si", 0.6667, 0.8333, 0.2222], ["Si", 0.5, 1.0, 0.2222], ["Si", 0.6667, 0.3333, 0.2222], ["Si", 0.8333, 0.6667, 0.2222], ["Si", 0.8333, 0.1667, 0.2222], ["C", 0.1667, 0.6667, 0.2362], ["C", 0.3333, 0.0, 0.2362], ["C", 0.1667, 0.1667, 0.2362], ["C", 0.3333, 0.5, 0.2362], ["C", 0.5, 0.8333, 0.2362], ["C", 0.5, 0.3333, 0.2362], ["C", 0.6667, 0.6667, 0.2362], ["C", 0.8333, 0.0, 0.2362], ["C", 0.6667, 0.1667, 0.2362], ["C", 0.8333, 0.5, 0.2362], ["C", 0.0, 0.8333, 0.2362], ["C", 0.0, 0.3333, 0.2362], ["H", 0.1667, 0.6667, 0.2598], ["H", 0.3333, 0.0, 0.2598], ["H", 0.1667, 0.1667, 0.2598], ["H", 0.3333, 0.5, 0.2598], ["H", 0.5, 0.8333, 0.2598], ["H", 0.5, 0.3333, 0.2598], ["H", 0.6667, 0.6667, 0.2598], ["H", 0.8333, 0.0, 0.2598], ["H", 0.6667, 0.1667, 0.2598], ["H", 0.8333, 0.5, 0.2598], ["H", 0.0, 0.8333, 0.2598], ["H", 0.0, 0.3333, 0.2598], ["O", 0.8978, 0.2002, 0.8347], ["Y", 0.9853, 0.1564, 0.9338], ["O", 0.3346, 0.7954, 0.6926], ["B", 0.4915, 0.4406, 0.8846], ["O", 0.9605, 0.4933, 0.7839], ["O", 0.5095, 0.5167, 0.9634], ["O", 0.8781, 0.0556, 0.7539], ["Y", 0.2204, 0.7856, 0.7323], ["O", 0.3933, 0.0038, 0.752], ["O", 0.0359, 0.3091, 0.6898], ["Y", 0.1967, 0.5429, 0.6734], ["O", 0.3437, 0.475, 0.6988], ["O", 0.6774, 0.2625, 0.8546], ["O", 0.6515, 0.8386, 0.9628], ["O", 0.2458, 0.5481, 0.8437], ["O", 0.8308, 0.1531, 0.6398], ["O", 0.5434, 0.0654, 0.9048], ["Y", 0.4797, 0.6933, 0.8665], ["O", 0.498, 0.5056, 0.6401], ["Y", 0.8159, 0.2688, 0.6749], ["B", 0.85, 0.9024, 0.6547], ["Y", 0.9715, 0.8996, 0.8652], ["O", 0.9805, 0.9886, 0.6403], ["O", 0.6232, 0.0712, 0.6937], ["O", 0.674, 0.3273, 0.6427], ["Y", 0.9616, 0.9241, 0.7264], ["O", 0.6357, 0.0948, 0.7897], ["Y", 0.4561, 0.5986, 0.7368], ["Y", 0.8672, 0.5049, 0.7363], ["O", 0.556, 0.495, 0.8582], ["Y", 0.3501, 0.0096, 0.6724], ["Y", 0.0356, 0.8545, 0.9337], ["O", 0.1807, 0.3594, 0.6403], ["O", 0.2933, 0.6366, 0.7555], ["O", 0.9903, 0.4912, 0.9627], ["Y", 0.9749, 0.1007, 0.7998], ["B", 0.7177, 0.7975, 0.8211], ["O", 0.7682, 0.543, 0.6996], ["O", 0.311, 0.7028, 0.8996], ["O", 0.8338, 0.1666, 0.9652], ["O", 0.0506, 0.5839, 0.7073], ["O", 0.7134, 0.8509, 0.6405], ["Y", 0.3429, 0.1879, 0.7432], ["O", 0.0071, 0.5172, 0.8832], ["O", 0.4421, 0.9217, 0.8486], ["O", 0.6617, 0.3542, 0.964], ["Y", 0.5491, 0.8556, 0.6744], ["O", 0.0014, 0.5104, 0.6441], ["O", 0.4808, 0.5375, 0.9031], ["Y", 0.3475, 0.3428, 0.9369], ["Y", 0.9822, 0.7026, 0.6724], ["O", 0.7192, 0.8696, 0.8466], ["Y", 0.7804, 0.2962, 0.8102], ["O", 0.5236, 0.03, 0.9646], ["O", 0.1413, 0.906, 0.7022], ["O", 0.1079, 0.3199, 0.7837], ["Y", 0.4708, 0.8575, 0.933], ["Y", 0.9604, 0.6998, 0.7987], ["Y", 0.5833, 0.4275, 0.6713], ["O", 0.5876, 0.6825, 0.8115], ["Y", 0.1822, 0.5449, 0.796], ["O", 0.1675, 0.8402, 0.6419], ["Y", 0.6978, 0.2155, 0.938], ["O", 0.8535, 0.8749, 0.6837], ["O", 0.976, 0.7463, 0.7511], ["O", 0.0048, 0.0019, 0.9643], ["O", 0.6177, 0.8408, 0.9012], ["Y", 0.8049, 0.5199, 0.8678], ["Y", 0.6753, 0.6936, 0.9322], ["O", 0.1984, 0.7674, 0.8065], ["O", 0.9749, 0.7091, 0.8467], ["O", 0.7435, 0.4926, 0.813], ["O", 0.8526, 0.8431, 0.8084], ["Y", 0.1895, 0.732, 0.8616], ["O", 0.3765, 0.1649, 0.8231], ["O", 0.1872, 0.0788, 0.7871], ["O", 0.8569, 0.2065, 0.9017], ["O", 0.4684, 0.4124, 0.7628], ["O", 0.8436, 0.6963, 0.9624], ["O", 0.1653, 0.3406, 0.964], ["O", 0.1302, 0.1017, 0.8366], ["Y", 0.6969, 0.058, 0.8699], ["O", 0.3226, 0.166, 0.642], ["O", 0.3264, 0.1716, 0.9632], ["O", 0.8191, 0.2804, 0.7319], ["Y", 0.5311, 0.4517, 0.8092], ["O", 0.5959, 0.8186, 0.7233], ["Y", 0.4114, 0.0991, 0.8735], ["Y", 0.6535, 0.0408, 0.7406], ["Y", 0.029, 0.2814, 0.7372], ["O", 0.1665, 0.3502, 0.9081], ["O", 0.3322, 0.6667, 0.963], ["Y", 0.211, 0.2462, 0.6769], ["O", 0.8378, 0.6972, 0.899], ["O", 0.1391, 0.1547, 0.7244], ["O", 0.4426, 0.3031, 0.8943], ["O", 0.363, 0.6806, 0.6411], ["O", 0.9916, 0.0017, 0.9054], ["O", 0.1809, 0.8318, 0.9626], ["O", 0.8202, 0.6572, 0.6402], ["B", 0.2305, 0.1153, 0.8157], ["Y", 0.0553, 0.3524, 0.8686], ["O", 0.1884, 0.9186, 0.8842], ["Y", 0.1568, 0.5332, 0.9322], ["Y", 0.4056, 0.9785, 0.8014], ["O", 0.4135, 0.2305, 0.6973], ["O", 0.496, 0.9891, 0.6407]]}, "structure_after_r2scan": {"lattice_angstrom": [[9.228, 5.328, 0.0], [-9.228, 5.328, 0.0], [0.0, 0.0, 45.319]], "sites_fractional": [["Si", 0.9997, 0.4981, 0.6064], ["Si", 0.1648, 0.8311, 0.6053], ["Si", 0.9971, 0.9976, 0.6024], ["Si", 0.1682, 0.3342, 0.6051], ["Si", 0.3373, 0.6652, 0.6057], ["Si", 0.3312, 0.1646, 0.6056], ["Si", 0.4999, 0.5009, 0.605], ["Si", 0.6729, 0.8341, 0.6024], ["Si", 0.4984, 0.9952, 0.6052], ["Si", 0.6643, 0.3274, 0.6057], ["Si", 0.8304, 0.6646, 0.6047], ["Si", 0.8315, 0.1637, 0.6046], ["C", 0.1677, 0.6651, 0.5922], ["C", 0.3322, 0.9982, 0.5916], ["C", 0.1656, 0.1653, 0.5914], ["C", 0.3333, 0.4989, 0.5907], ["C", 0.5029, 0.8316, 0.5912], ["C", 0.499, 0.3315, 0.5918], ["C", 0.6664, 0.6654, 0.5902], ["C", 0.8345, 0.0007, 0.5892], ["C", 0.6645, 0.1631, 0.591], ["C", 0.8322, 0.4969, 0.5921], ["C", 0.9991, 0.8314, 0.5907], ["C", 0.9999, 0.3327, 0.5918], ["Si", 0.1667, 0.666, 0.5499], ["Si", 0.3332, 0.9999, 0.5496], ["Si", 0.1667, 0.1666, 0.5493], ["Si", 0.3332, 0.4999, 0.5493], ["Si", 0.5004, 0.8328, 0.5493], ["Si", 0.4998, 0.3327, 0.5497], ["Si", 0.6663, 0.6661, 0.5489], ["Si", 0.8334, 0.0004, 0.5483], ["Si", 0.666, 0.166, 0.5494], ["Si", 0.8331, 0.4991, 0.5498], ["Si", 0.9999, 0.8328, 0.5491], ["Si", 0.0, 0.3337, 0.5497], ["C", 0.1667, 0.5, 0.5354], ["C", 0.3333, 0.8333, 0.5354], ["C", 0.1667, 1.0, 0.5354], ["C", 0.3333, 0.3333, 0.5354], ["C", 0.5, 0.6667, 0.5354], ["C", 0.5, 0.1667, 0.5354], ["C", 0.6667, 0.5, 0.5354], ["C", 0.8333, 0.8333, 0.5354], ["C", 0.6667, 1.0, 0.5354], ["C", 0.8333, 0.3333, 0.5354], ["C", 0.0, 0.6667, 0.5354], ["C", 0.0, 0.1667, 0.5354], ["Si", 0.1667, 0.5, 0.4936], ["Si", 0.3333, 0.8333, 0.4936], ["Si", 0.1667, 1.0, 0.4936], ["Si", 0.3333, 0.3333, 0.4936], ["Si", 0.5, 0.6667, 0.4936], ["Si", 0.5, 0.1667, 0.4936], ["Si", 0.6667, 0.5, 0.4936], ["Si", 0.8333, 0.8333, 0.4936], ["Si", 0.6667, 1.0, 0.4936], ["Si", 0.8333, 0.3333, 0.4936], ["Si", 0.0, 0.6667, 0.4936], ["Si", 0.0, 0.1667, 0.4936], ["C", 0.1667, 0.6667, 0.4797], ["C", 0.3333, 0.0, 0.4797], ["C", 0.1667, 0.1667, 0.4797], ["C", 0.3333, 0.5, 0.4797], ["C", 0.5, 0.8333, 0.4797], ["C", 0.5, 0.3333, 0.4797], ["C", 0.6667, 0.6667, 0.4797], ["C", 0.8333, 0.0, 0.4797], ["C", 0.6667, 0.1667, 0.4797], ["C", 0.8333, 0.5, 0.4797], ["C", 0.0, 0.8333, 0.4797], ["C", 0.0, 0.3333, 0.4797], ["Si", 0.1667, 0.6667, 0.438], ["Si", 0.3333, 0.0, 0.438], ["Si", 0.1667, 0.1667, 0.438], ["Si", 0.3333, 0.5, 0.438], ["Si", 0.5, 0.8333, 0.438], ["Si", 0.5, 0.3333, 0.438], ["Si", 0.6667, 0.6667, 0.438], ["Si", 0.8333, 0.0, 0.438], ["Si", 0.6667, 0.1667, 0.438], ["Si", 0.8333, 0.5, 0.438], ["Si", 0.0, 0.8333, 0.438], ["Si", 0.0, 0.3333, 0.438], ["C", 1.0, 0.5, 0.4243], ["C", 0.1667, 0.8333, 0.4243], ["C", 0.0, 0.0, 0.4243], ["C", 0.1667, 0.3333, 0.4243], ["C", 0.3333, 0.6667, 0.4243], ["C", 0.3333, 0.1667, 0.4243], ["C", 0.5, 0.5, 0.4243], ["C", 0.6667, 0.8333, 0.4243], ["C", 0.5, 1.0, 0.4243], ["C", 0.6667, 0.3333, 0.4243], ["C", 0.8333, 0.6667, 0.4243], ["C", 0.8333, 0.1667, 0.4243], ["Si", 1.0, 0.5, 0.3825], ["Si", 0.1667, 0.8333, 0.3825], ["Si", 0.0, 0.0, 0.3825], ["Si", 0.1667, 0.3333, 0.3825], ["Si", 0.3333, 0.6667, 0.3825], ["Si", 0.3333, 0.1667, 0.3825], ["Si", 0.5, 0.5, 0.3825], ["Si", 0.6667, 0.8333, 0.3825], ["Si", 0.5, 1.0, 0.3825], ["Si", 0.6667, 0.3333, 0.3825], ["Si", 0.8333, 0.6667, 0.3825], ["Si", 0.8333, 0.1667, 0.3825], ["C", 0.1667, 0.6667, 0.3685], ["C", 0.3333, 0.0, 0.3685], ["C", 0.1667, 0.1667, 0.3685], ["C", 0.3333, 0.5, 0.3685], ["C", 0.5, 0.8333, 0.3685], ["C", 0.5, 0.3333, 0.3685], ["C", 0.6667, 0.6667, 0.3685], ["C", 0.8333, 0.0, 0.3685], ["C", 0.6667, 0.1667, 0.3685], ["C", 0.8333, 0.5, 0.3685], ["C", 0.0, 0.8333, 0.3685], ["C", 0.0, 0.3333, 0.3685], ["H", 0.1667, 0.6667, 0.3449], ["H", 0.3333, 0.0, 0.3449], ["H", 0.1667, 0.1667, 0.3449], ["H", 0.3333, 0.5, 0.3449], ["H", 0.5, 0.8333, 0.3449], ["H", 0.5, 0.3333, 0.3449], ["H", 0.6667, 0.6667, 0.3449], ["H", 0.8333, 0.0, 0.3449], ["H", 0.6667, 0.1667, 0.3449], ["H", 0.8333, 0.5, 0.3449], ["H", 0.0, 0.8333, 0.3449], ["H", 0.0, 0.3333, 0.3449], ["Si", 0.9962, 0.501, 0.9994], ["Si", 0.1729, 0.8336, 0.9994], ["Si", 0.0035, 0.0004, 0.0005], ["Si", 0.1644, 0.3327, 0.0009], ["Si", 0.3302, 0.6635, 0.0002], ["Si", 0.3332, 0.1657, 0.9998], ["Si", 0.5014, 0.5025, 0.9998], ["Si", 0.6631, 0.8357, 0.9984], ["Si", 0.5026, 0.0053, 0.0009], ["Si", 0.6656, 0.339, 0.9995], ["Si", 0.8339, 0.6711, 0.9984], ["Si", 0.8329, 0.1687, 0.0009], ["C", 0.1656, 0.6651, 0.0138], ["C", 0.3347, 0.0013, 0.014], ["C", 0.1671, 0.1676, 0.0141], ["C", 0.3332, 0.4994, 0.0137], ["C", 0.4975, 0.8337, 0.0133], ["C", 0.4986, 0.3349, 0.0137], ["C", 0.6672, 0.6703, 0.0128], ["C", 0.8333, 0.0001, 0.0129], ["C", 0.6683, 0.1716, 0.0141], ["C", 0.8324, 0.5043, 0.0132], ["C", 0.0031, 0.8335, 0.0131], ["C", 0.9992, 0.3352, 0.0139], ["Si", 0.1663, 0.6663, 0.0554], ["Si", 0.3334, 0.0001, 0.0555], ["Si", 0.1668, 0.1668, 0.0556], ["Si", 0.3333, 0.4997, 0.0555], ["Si", 0.4994, 0.8331, 0.0553], ["Si", 0.4997, 0.3335, 0.0553], ["Si", 0.6669, 0.6673, 0.055], ["Si", 0.833, 0.9995, 0.0552], ["Si", 0.667, 0.1679, 0.0556], ["Si", 0.8331, 0.501, 0.0551], ["Si", 0.0005, 0.8328, 0.0551], ["Si", 0.9998, 0.3337, 0.0556], ["C", 0.1667, 0.5, 0.0693], ["C", 0.3333, 0.8333, 0.0693], ["C", 0.1667, 1.0, 0.0693], ["C", 0.3333, 0.3333, 0.0693], ["C", 0.5, 0.6667, 0.0693], ["C", 0.5, 0.1667, 0.0693], ["C", 0.6667, 0.5, 0.0693], ["C", 0.8333, 0.8333, 0.0693], ["C", 0.6667, 1.0, 0.0693], ["C", 0.8333, 0.3333, 0.0693], ["C", 0.0, 0.6667, 0.0693], ["C", 0.0, 0.1667, 0.0693], ["Si", 0.1667, 0.5, 0.1111], ["Si", 0.3333, 0.8333, 0.1111], ["Si", 0.1667, 1.0, 0.1111], ["Si", 0.3333, 0.3333, 0.1111], ["Si", 0.5, 0.6667, 0.1111], ["Si", 0.5, 0.1667, 0.1111], ["Si", 0.6667, 0.5, 0.1111], ["Si", 0.8333, 0.8333, 0.1111], ["Si", 0.6667, 1.0, 0.1111], ["Si", 0.8333, 0.3333, 0.1111], ["Si", 0.0, 0.6667, 0.1111], ["Si", 0.0, 0.1667, 0.1111], ["C", 0.1667, 0.6667, 0.125], ["C", 0.3333, 0.0, 0.125], ["C", 0.1667, 0.1667, 0.125], ["C", 0.3333, 0.5, 0.125], ["C", 0.5, 0.8333, 0.125], ["C", 0.5, 0.3333, 0.125], ["C", 0.6667, 0.6667, 0.125], ["C", 0.8333, 0.0, 0.125], ["C", 0.6667, 0.1667, 0.125], ["C", 0.8333, 0.5, 0.125], ["C", 0.0, 0.8333, 0.125], ["C", 0.0, 0.3333, 0.125], ["Si", 0.1667, 0.6667, 0.1667], ["Si", 0.3333, 0.0, 0.1667], ["Si", 0.1667, 0.1667, 0.1667], ["Si", 0.3333, 0.5, 0.1667], ["Si", 0.5, 0.8333, 0.1667], ["Si", 0.5, 0.3333, 0.1667], ["Si", 0.6667, 0.6667, 0.1667], ["Si", 0.8333, 0.0, 0.1667], ["Si", 0.6667, 0.1667, 0.1667], ["Si", 0.8333, 0.5, 0.1667], ["Si", 0.0, 0.8333, 0.1667], ["Si", 0.0, 0.3333, 0.1667], ["C", 1.0, 0.5, 0.1804], ["C", 0.1667, 0.8333, 0.1804], ["C", 0.0, 0.0, 0.1804], ["C", 0.1667, 0.3333, 0.1804], ["C", 0.3333, 0.6667, 0.1804], ["C", 0.3333, 0.1667, 0.1804], ["C", 0.5, 0.5, 0.1804], ["C", 0.6667, 0.8333, 0.1804], ["C", 0.5, 1.0, 0.1804], ["C", 0.6667, 0.3333, 0.1804], ["C", 0.8333, 0.6667, 0.1804], ["C", 0.8333, 0.1667, 0.1804], ["Si", 1.0, 0.5, 0.2222], ["Si", 0.1667, 0.8333, 0.2222], ["Si", 0.0, 0.0, 0.2222], ["Si", 0.1667, 0.3333, 0.2222], ["Si", 0.3333, 0.6667, 0.2222], ["Si", 0.3333, 0.1667, 0.2222], ["Si", 0.5, 0.5, 0.2222], ["Si", 0.6667, 0.8333, 0.2222], ["Si", 0.5, 1.0, 0.2222], ["Si", 0.6667, 0.3333, 0.2222], ["Si", 0.8333, 0.6667, 0.2222], ["Si", 0.8333, 0.1667, 0.2222], ["C", 0.1667, 0.6667, 0.2362], ["C", 0.3333, 0.0, 0.2362], ["C", 0.1667, 0.1667, 0.2362], ["C", 0.3333, 0.5, 0.2362], ["C", 0.5, 0.8333, 0.2362], ["C", 0.5, 0.3333, 0.2362], ["C", 0.6667, 0.6667, 0.2362], ["C", 0.8333, 0.0, 0.2362], ["C", 0.6667, 0.1667, 0.2362], ["C", 0.8333, 0.5, 0.2362], ["C", 0.0, 0.8333, 0.2362], ["C", 0.0, 0.3333, 0.2362], ["H", 0.1667, 0.6667, 0.2598], ["H", 0.3333, 0.0, 0.2598], ["H", 0.1667, 0.1667, 0.2598], ["H", 0.3333, 0.5, 0.2598], ["H", 0.5, 0.8333, 0.2598], ["H", 0.5, 0.3333, 0.2598], ["H", 0.6667, 0.6667, 0.2598], ["H", 0.8333, 0.0, 0.2598], ["H", 0.6667, 0.1667, 0.2598], ["H", 0.8333, 0.5, 0.2598], ["H", 0.0, 0.8333, 0.2598], ["H", 0.0, 0.3333, 0.2598], ["O", 0.862, 0.1649, 0.8346], ["Y", 0.9554, 0.1207, 0.9333], ["O", 0.3139, 0.771, 0.6932], ["B", 0.4508, 0.4163, 0.8833], ["O", 0.9215, 0.4583, 0.7843], ["O", 0.502, 0.5072, 0.9631], ["O", 0.8458, 0.0236, 0.7553], ["Y", 0.194, 0.7528, 0.732], ["O", 0.351, 0.9695, 0.7525], ["O", 0.0116, 0.2787, 0.6896], ["Y", 0.1882, 0.5093, 0.674], ["O", 0.3313, 0.4581, 0.7017], ["O", 0.6302, 0.2144, 0.8534], ["O", 0.6488, 0.8365, 0.9621], ["O", 0.2025, 0.5213, 0.844], ["O", 0.8241, 0.1507, 0.64], ["O", 0.5092, 0.04, 0.9046], ["Y", 0.43, 0.657, 0.8681], ["O", 0.5051, 0.5077, 0.6406], ["Y", 0.7852, 0.2494, 0.6757], ["B", 0.8403, 0.9169, 0.6541], ["Y", 0.9255, 0.8511, 0.8666], ["O", 0.9756, 0.9923, 0.6399], ["O", 0.5937, 0.0435, 0.6944], ["O", 0.6576, 0.3131, 0.6422], ["Y", 0.9146, 0.8868, 0.7266], ["O", 0.597, 0.0585, 0.789], ["Y", 0.4376, 0.575, 0.7402], ["Y", 0.835, 0.469, 0.7356], ["O", 0.4672, 0.457, 0.8545], ["Y", 0.3311, 0.9807, 0.6725], ["Y", 0.0301, 0.8384, 0.9358], ["O", 0.1753, 0.3378, 0.6413], ["O", 0.2784, 0.6226, 0.7585], ["O", 0.9918, 0.4986, 0.9634], ["Y", 0.9445, 0.069, 0.8003], ["B", 0.6725, 0.7588, 0.8179], ["O", 0.7386, 0.4662, 0.6946], ["O", 0.272, 0.6733, 0.9011], ["O", 0.8308, 0.17, 0.9643], ["O", 0.0296, 0.5452, 0.71], ["O", 0.7057, 0.8506, 0.6396], ["Y", 0.3014, 0.1503, 0.7432], ["O", 0.9638, 0.4764, 0.8823], ["O", 0.3913, 0.8852, 0.8496], ["O", 0.6618, 0.3445, 0.9636], ["Y", 0.5334, 0.831, 0.6743], ["O", 0.0013, 0.5005, 0.6436], ["O", 0.4525, 0.5149, 0.9035], ["Y", 0.3383, 0.3272, 0.9379], ["Y", 0.9713, 0.6639, 0.6706], ["O", 0.638, 0.8155, 0.8419], ["Y", 0.7422, 0.2565, 0.8101], ["O", 0.5163, 0.0176, 0.9648], ["O", 0.0954, 0.8589, 0.7025], ["O", 0.0802, 0.2915, 0.7834], ["Y", 0.4395, 0.839, 0.9338], ["Y", 0.9172, 0.6623, 0.799], ["Y", 0.528, 0.3748, 0.6707], ["O", 0.5682, 0.6458, 0.8013], ["Y", 0.1457, 0.5153, 0.7962], ["O", 0.1559, 0.8292, 0.6417], ["Y", 0.6751, 0.1944, 0.9371], ["O", 0.8419, 0.9172, 0.6837], ["O", 0.9071, 0.6983, 0.7512], ["O", 0.0148, 0.0002, 0.9642], ["O", 0.5787, 0.8162, 0.9004], ["Y", 0.7656, 0.4739, 0.8673], ["Y", 0.6626, 0.6867, 0.9306], ["O", 0.1548, 0.7335, 0.8058], ["O", 0.9389, 0.6709, 0.8469], ["O", 0.7052, 0.4526, 0.8159], ["O", 0.8213, 0.817, 0.8127], ["Y", 0.1486, 0.6978, 0.8626], ["O", 0.3368, 0.1215, 0.8227], ["O", 0.1441, 0.0407, 0.7877], ["O", 0.8243, 0.1677, 0.9003], ["O", 0.4372, 0.3716, 0.7619], ["O", 0.836, 0.6885, 0.9617], ["O", 0.1595, 0.3298, 0.964], ["O", 0.0931, 0.0599, 0.838], ["Y", 0.6545, 0.0186, 0.8696], ["O", 0.3217, 0.1612, 0.6423], ["O", 0.3292, 0.1636, 0.9638], ["O", 0.7904, 0.2445, 0.7329], ["Y", 0.4947, 0.4154, 0.8079], ["O", 0.5834, 0.7893, 0.7229], ["Y", 0.3765, 0.0705, 0.8732], ["Y", 0.6264, 0.0078, 0.7409], ["Y", 0.9999, 0.2495, 0.7369], ["O", 0.1352, 0.3068, 0.9075], ["O", 0.3214, 0.6507, 0.9635], ["Y", 0.1395, 0.1726, 0.6743], ["O", 0.7703, 0.6414, 0.8933], ["O", 0.0975, 0.1142, 0.7242], ["O", 0.433, 0.2879, 0.8936], ["O", 0.3505, 0.6661, 0.6417], ["O", 0.9094, 0.927, 0.9092], ["O", 0.1868, 0.8319, 0.9632], ["O", 0.8296, 0.6727, 0.6404], ["B", 0.1907, 0.0742, 0.8164], ["Y", 0.0178, 0.3159, 0.8693], ["O", 0.1434, 0.8857, 0.8868], ["Y", 0.143, 0.502, 0.9344], ["Y", 0.3664, 0.9384, 0.8014], ["O", 0.3639, 0.1806, 0.6977], ["O", 0.4865, 0.9766, 0.641]]}, "definitions": "The barrier for holes is the channel's valence edge less the insulator's, and that for electrons is the insulator's conduction edge less the channel's. By our own rule, the glass's valence edge passes over one filled level for every 20 anions, which in oxides usually puts it 0.2 to 0.7 eV under the highest, and with nitrogen can put it further. Its conduction edge passes over up to as many empty levels that are spread over fewer than ten atoms.", "run_times": ["r²SCAN and HSE06 on the channel's crystal (8 atoms): 8 s on 16 vCPUs (Intel Xeon).", "melt, quench and vibrations of the glass with PET-MAD, 6 runs (100 atoms): 1,810 to 1,949 s each on 4 vCPUs (AMD EPYC).", "r²SCAN relaxation of the glass in the DFT code, 6 runs (100 atoms): 137 to 576 s each on 16 vCPUs (Intel Xeon).", "levels of the glass in the DFT code, once with HSE06 and twice with dielectric-dependent PBE0, 6 runs (100 atoms): 255 to 721 s each on 16 vCPUs (Intel Xeon).", "melt and quench of the insulator on the channel with PET-MAD, 10 runs (275 atoms): 1,012 to 1,411 s each on 16 vCPUs (AMD EPYC, Intel Xeon).", "r²SCAN relaxation of the stack in the DFT code, 10 runs (371 atoms): 254 to 728 s each on 16 vCPUs (Intel Xeon)."]}